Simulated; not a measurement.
{"fragment": "CH3NCHO", "formula": "C2H4NO", "face": "Cu(111)", "about": "Part of a network of reactions for the thermal atomic layer deposition of Cu on itself. The slab was cut from the crystal at rev-vdW-DF2's lattice (a = 3.608 Å), and is 6.2 Å thick, with its lowest 50% of atoms held. In rev-vdW-DF2's tests of this slab with Cl, CO and an adatom, a finer k-mesh than the energies' moved an energy of adsorption by up to 0.02 eV (1.4%), a wider cell (where the site was the same) by 0.03 eV (2.2%), and more held layers by 0.04 eV (3.0%), where the percentages are of those energies' mean size.", "method": "Plane-wave PAW DFT. rev-vdW-DF2 made the structures and vibrations, from starts that learned potentials proposed, and r²SCAN+rVV10, optB88-vdW and RPBE are single points on those structures. optB88-vdW is close kin to rev-vdW-DF2, so their agreement shows little, and RPBE has no dispersion, so it binds large fragments too weakly. A star marks what is adsorbed. Each fragment is alone in its cell on a clean face, where a film that grows is crowded and rough. Energies are electronic, with no zero-point energy unless they say so. The slab is Cu64, with its lowest 32 atoms held, in a cell of 0.90 nm² by 22.5 Å, with a dipole correction. Its k-mesh is 2×2 shifted for structures and 4×4 shifted for energies, which are extrapolated from a Gaussian smearing of 0.2 eV. Each energy had a search for lower electronic states. rev-vdW-DF2's also tested for a magnet, and the other methods have spin only where it found one. Free molecules and solids were relaxed in rev-vdW-DF2 too, in cells and meshes of their own, and each method has one cutoff for them and the slab. Atoms count as bonded within 1.22 times the sum of their covalent radii plus 0.1 Å, and hollows of different stacking aren't told apart. Wavenumbers are with the slab held still, so by the reduced mass the stretch of a bond to one of its atoms is too low, by up to about half where that atom is much the lighter.", "search": "The learned potential PET-MAD relaxed 112 starts, which were made by docking it at random sites. It then tried 64 changes to the lowest. Another learned potential relaxed 144 more starts. DFT relaxed 4 of the proposed structures.", "known_errors": ["Against 9 binding energies of H, O and small molecules on Ru, Rh and Ir, derived from measurements, the mean absolute error was 0.33 eV (29% of the mean size) in rev-vdW-DF2, 0.49 (43%) in r²SCAN+rVV10, 0.33 (29%) in optB88-vdW and 0.29 (25%) in RPBE. In rev-vdW-DF2, all of them were too strong. RPBE's error is mostly that of NH₃ and two alkanes, which it binds too weakly or not at all. In rev-vdW-DF2, 7 differences between them of over 0.2 eV (0.61 on average) were 25% off, and 100% had the right sign. So rev-vdW-DF2 missed our pass mark (0.2 eV and 25%, with differences under 50% off and 85% right in sign). Trends between faces are barely tested. No measured case had a halogen, a precursor or a large ligand, or was on Mo or a compound.", "A random 75 early fragments were searched again, about three times as hard and from another seed. In rev-vdW-DF2 that found a state over 0.1 eV lower (3% of a mean formation energy) in 6 of them, by at most 0.8 eV. The larger ones among them had had about 50 to 65 starts on PET-MAD, where later ones have 112."], "formation_energy_eV": {"reaction": "2 CH4(g) + NH3(g) + H2O(g) → CH3NCHO* + 4.5 H2(g)", "rev-vdW-DF2": 2.23, "r²SCAN+rVV10": 2.34, "optB88-vdW": 2.06, "RPBE": 3.45, "range": "1.39 eV, 55% of their mean size (0.28 eV without RPBE)", "signs": "agree"}, "in_rev-vdW-DF2": {"bonded": "N to 1 Cu; O to 1 Cu", "bonds_to_the_slab_Å": {"N5–Cu(s)": [1.97], "O8–Cu(s)": [1.97]}, "own_bonds_Å": {"C1–H2": 1.1, "C1–H3": 1.1, "C1–H4": 1.1, "C1–N5": 1.46, "N5–C6": 1.31, "C6–H7": 1.11, "C6–O8": 1.27}, "bader_charge_e": -0.55, "bader_charges_e": {"C1": 0.33, "H2": 0.01, "H3": 0.01, "H4": 0.01, "N5": -1.15, "C6": 1.34, "H7": 0.04, "O8": -1.14}, "work_function_eV": {"clean": 5.02, "with_it": 4.46}, "d_band_centre_of_the_bonded_atoms_when_clean_eV": -2.44, "largest_move_of_a_slab_atom_Å": 0.14, "wavenumbers_cm-1": "41 62 99 153 208 245 303 330 457 652 937 1026 1095 1100 1329 1338 1392 1421 1448 1538 2907 2913 2967 2979", "poses_and_their_eV_above_it_on_the_structures_mesh": [["N to 1 Cu; O to 1 Cu", 0.0], ["N to 1 Cu; O to 2 Cu", 0.07]], "structure_Å": "C1 0.00 0.00 2.98; H2 -0.15 0.25 4.04; H3 1.08 -0.07 2.79; H4 -0.44 -0.99 2.78; N5 -0.60 1.00 2.10; C6 -1.22 2.02 2.66; H7 -1.24 2.06 3.77; O8 -1.79 2.99 2.06; Cu(s) -0.51 0.83 0.14; Cu(s) -1.81 3.09 0.09"}, "run_times": ["a search for a fragment's poses with the learned potential PET-MAD (72 atoms): 683 s on 16 vCPUs (Intel Xeon).", "relaxations with a learned potential, and not DFT (72 atoms): 26 s on one shared H100.", "rev-vdW-DF2 relaxation of a slab, 5 runs (64 to 72 atoms): 33 to 431 s each on 16 vCPUs (AMD EPYC, Intel Xeon).", "rev-vdW-DF2 single point on a slab, with a search for lower electronic states, 4 runs (64 to 72 atoms): 61 to 929 s each on 16 vCPUs (AMD EPYC, Intel Xeon).", "r²SCAN+rVV10 single point on a slab, with a search for lower electronic states, 2 runs (64 to 72 atoms): 156 to 633 s each on 16 vCPUs (AMD EPYC, Intel Xeon).", "optB88-vdW single point on a slab, with a search for lower electronic states, 2 runs (64 to 72 atoms): 51 to 98 s each on 16 vCPUs (AMD EPYC, Intel Xeon).", "RPBE single point on a slab, with a search for lower electronic states, 2 runs (64 to 72 atoms): 42 to 71 s each on 16 vCPUs (AMD EPYC).", "rev-vdW-DF2 force constants of an adsorbate by finite differences in the DFT code, 2 runs (72 atoms): 563 to 981 s each on 16 vCPUs (Intel Xeon)."]}